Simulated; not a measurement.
{"formula": "InP", "crystal": "InP", "space_group": "F-43m", "property": "how much a point defect lowers the lattice thermal conductivity", "of": {"defect": "Na between the atoms", "charge": 1, "unpaired_electrons": 0, "masses_amu": {"Na": 23.0}, "1e20_per_cm3_as_percent_of_the_atoms": 0.26}, "series": ["Defects between the atoms in InP, at a charge of +1, as scatterers of heat", "Na between the atoms in InP, at each charge, as a scatterer of heat", "Na between the atoms in different crystals, at a charge of +1, as a scatterer of heat"], "method": {"programs": "VASP 6.6.1 for the forces, phono3py 4.13 for three-phonon scattering and the Boltzmann equation, FourPhonon 1.3 for four-phonon scattering, and our own scripts for the sum over the three lowest branches, isotope scattering (by Tamura's formula), relaxations, force constants and T-matrix", "steps": ["The defect's spin and starting structure were taken from a separate search of ours in VASP, among several structures. By that search's energies in r²SCAN+rVV10, set against HSE06's band edges, this is its stable charge for Fermi levels from 0 to 1.41 eV above the valence-band top, in a gap of 1.42 eV.", "It was relaxed in r²SCAN in supercells of 64 and 216 sites, and from r²SCAN's structure in HSE06 and in PBEsol in 64, each at that method's own lattice constants, in a uniform background charge. Since one k-point can distort a defect in the small supercell, r²SCAN relaxed it there with 4 symmetric ones, and the force that one alone then leaves was taken out of the other two methods' relaxations. Its distances and stretching constants are given for the large supercell in r²SCAN, and for the small one in the other two.", "In each of those, force constants were calculated for the guest and its first neighbours, and for any far-moved or spin-bearing atoms and their neighbours, by moves of ±0.02 Å, with symmetry used for equivalent atoms. HSE06 and PBEsol take the change from the small supercell to the large one from r²SCAN. Further out, to about 12 Å, the change in the force constants comes from the defect's strain and the pure crystal's third-order constants.", "Each phonon's rate of scattering is the T-matrix's, which holds to all orders for one defect in an endless crystal (after Mingo and others, 2010). It's averaged over the defect's orientations, multiplied by the concentration, and added to the phonon's other rates. A rate that is given for a frequency is a weighted mean over the phonons within about 12% of it, each scaled to it as the fourth power (or within about 20% and as the square, for the pure crystal's). So near a sharp resonance it can be far from the rate at that very frequency. Mass and bonds interfere, so their separate parts don't add up to the whole. A resonance here is a frequency at which one scattering channel's phase shift rises through an odd multiple of π/2, where that channel scatters as strongly as it can. It may be sharp or very broad, and is counted only if the shift goes on by at least 0.1π before it falls back. The shifts are found with the crystal's spectrum smoothed over about 0.2% of its highest frequency, so a resonance that needs a sharper feature of that spectrum, such as a flat band's edge, isn't counted. In 200 tests on coarser grids of frequencies and wavevectors, 96% gave the same result within 3%. In the others the lowest resonance moved by up to 60%, or was found on only one grid.", "The pure crystal was relaxed in each method, at 0 K and with no thermal expansion. HSE06's was relaxed in r²SCAN with the hybrid's change in the forces and stress added, as found in a supercell of 64 atoms.", "Its harmonic force constants come from moving each atom by ±0.02 Å, in r²SCAN in a supercell of 216 atoms. HSE06's and PBEsol's are those, plus the method's own difference from r²SCAN in 64 atoms. Each supercell has one k-point, away from Γ, and a cutoff of 420 eV. The host's In has its d shell in the PAW core. The dipoles' long-range part has VASP's Born charges in PBEsol, and the electronic permittivity in r²SCAN from our DFT code. It's multiplied by 1.01 in HSE06 and 0.87 in PBEsol, as fitted to their distant force constants.", "Its third- and fourth-order constants were fitted to the forces in small, randomly shaken supercells, in r²SCAN and in PBEsol. HSE06 has no fit of its own. It takes r²SCAN's, with the third order multiplied by 1.04, the ratio of the two methods' cubic forces in one shaken supercell.", "The conductivity is the lattice's alone, with three-phonon, four-phonon and natural isotope scattering, and is a mean over directions unless one is named. Relaxation times were summed over a mesh of 29,791 wavevectors, except in the three lowest branches, which our own script summed over 6,000 distinct ones that crowd towards Γ. There the three- and four-phonon rates are interpolated, with the three-phonon ones near Γ calculated on meshes two and four times as fine. For longer waves than were calculated, both are taken to fall as the square of the frequency. What the full solution of the Boltzmann equation adds to the relaxation times' result was taken from a mesh of 9,261 wavevectors, and the tunnelling between branches was added."], "known_error": "This method missed our pass mark against measurements at 300 K. For 11 impurities that give few free carriers, r²SCAN's added thermal resistivity is typically off by a factor of 1.6, either way, where the mark was 1.5. The worst three are off by 2.5 to 3, and the conductivity itself typically by 22%. Of 21 pairs of their samples that differ clearly, 15 are in the right order. A twelfth impurity gave no result. No interstitial is in that check. It's much worse for dopants that give free carriers. For five in Si, 3C-SiC and GaN, the measured added resistivity is typically four times r²SCAN's, and can be far more, probably because the carriers' own scattering is left out. So these values aren't those of a crystal with that many free carriers. The change in the force constants is cut off beyond the nearest atoms, in every method alike. Against r²SCAN's own forces for a frozen sound wave, on ten dopants, that put the bonds' part of the scattering off by about 10% in the middle of the acoustic band, and by a typical factor of 1.5 (2.7 at worst) at the lowest frequencies tested, either way. Against published calculations of 12 defects, r²SCAN's added resistivity is within 40% for nine. For three shallow dopants it's about two to four times smaller than theirs, which we haven't explained."}, "results": {"r²SCAN": {"mean_conductivity_at_300_K_without_free_carriers_W_per_m_K": {"pure": 63.4, "1e17 per cm³": 63.3, "1e18 per cm³": 62.5, "1e19 per cm³": 56.2, "1e20 per cm³": 34.7, "1e21 per cm³": 16.2}, "defects_per_cm3_that_lower_it_by": {"a tenth": 8.5e+18, "half": 1.3e+20}, "with_1e20_defects_per_cm3": {"fall_at_300_K_percent": 45, "added_thermal_resistivity_at_300_K_m_K_per_kW": 13, "conductivity_at_300_K_with_part_of_the_scattering_W_per_m_K": {"the change of the bonds alone, as if the guest had no mass": 36.6}, "other_conductivities_W_per_m_K": {"at 200 K": {"pure": 114, "with_defects": 50.3}, "at 400 K": {"pure": 41.8, "with_defects": 26.4}, "at 600 K": {"pure": 23.1, "with_defects": 17.3}, "with boundaries that limit free paths to 20 nm, at 300 K": {"pure": 5.05, "with_defects": 3.71}, "with boundaries that limit free paths to 100 nm, at 300 K": {"pure": 14.2, "with_defects": 8.63}, "with boundaries that limit free paths to 1000 nm, at 300 K": {"pure": 36.9, "with_defects": 19.8}}, "below_which_half_of_the_heat_is_carried_by_relaxation_times_at_300_K": {"frequency_THz": {"pure": 1.5}, "free_path_nm": {"pure": 620}}, "mean_scattering_rates_of_phonons_at_300_K_per_ns": {"0.5 THz": {"by_the_defects": 0.02, "by_their_bonds_alone": 0.018, "in_the_pure_crystal": 1.2}, "1 THz": {"by_the_defects": 0.61, "by_their_bonds_alone": 0.53, "in_the_pure_crystal": 5.0}, "1.5 THz": {"by_the_defects": 7.6, "by_their_bonds_alone": 6.7, "in_the_pure_crystal": 5.9}, "2 THz": {"by_the_defects": 46, "by_their_bonds_alone": 45, "in_the_pure_crystal": 20}}}, "lowest_resonance": {"frequency_THz": 2.4}, "the_guest's_neighbours": [{"to": "4 P", "distance_Å": 2.63, "stretching_constant_eV_per_Å2": 3.1}, {"to": "6 In", "distance_Å": 3.08, "stretching_constant_eV_per_Å2": 1.4}], "principal_stiffnesses_against_moving_that_atom_alone_eV_per_Å2": {"Na": [5.6, 5.6, 5.6]}}, "HSE06": {"mean_conductivity_at_300_K_without_free_carriers_W_per_m_K": {"pure": 70.2, "1e17 per cm³": 70.1, "1e18 per cm³": 69.2, "1e19 per cm³": 62.1, "1e20 per cm³": 38.0, "1e21 per cm³": 17.3}, "defects_per_cm3_that_lower_it_by": {"a tenth": 8.4e+18, "half": 1.3e+20}, "with_1e20_defects_per_cm3": {"fall_at_300_K_percent": 46, "added_thermal_resistivity_at_300_K_m_K_per_kW": 12, "conductivity_at_300_K_with_part_of_the_scattering_W_per_m_K": {"the change of the bonds alone, as if the guest had no mass": 40.2}, "other_conductivities_W_per_m_K": {"at 200 K": {"pure": 124, "with_defects": 54.7}, "at 400 K": {"pure": 46.4, "with_defects": 29.0}, "at 600 K": {"pure": 26.5, "with_defects": 19.5}, "with boundaries that limit free paths to 20 nm, at 300 K": {"pure": 5.17, "with_defects": 3.8}, "with boundaries that limit free paths to 100 nm, at 300 K": {"pure": 14.8, "with_defects": 9.0}, "with boundaries that limit free paths to 1000 nm, at 300 K": {"pure": 39.8, "with_defects": 21.3}}, "below_which_half_of_the_heat_is_carried_by_relaxation_times_at_300_K": {"frequency_THz": {"pure": 1.6}, "free_path_nm": {"pure": 690}}, "mean_scattering_rates_of_phonons_at_300_K_per_ns": {"0.5 THz": {"by_the_defects": 0.016, "by_their_bonds_alone": 0.014, "in_the_pure_crystal": 1.1}, "1 THz": {"by_the_defects": 0.49, "by_their_bonds_alone": 0.42, "in_the_pure_crystal": 4.9}, "1.5 THz": {"by_the_defects": 5.6, "by_their_bonds_alone": 4.8, "in_the_pure_crystal": 4.6}, "2 THz": {"by_the_defects": 40, "by_their_bonds_alone": 39, "in_the_pure_crystal": 17}}}, "lowest_resonance": {"frequency_THz": 2.5}, "the_guest's_neighbours": [{"to": "4 P", "distance_Å": 2.62, "stretching_constant_eV_per_Å2": 3.1}, {"to": "6 In", "distance_Å": 3.06, "stretching_constant_eV_per_Å2": 1.5}], "principal_stiffnesses_against_moving_that_atom_alone_eV_per_Å2": {"Na": [5.7, 5.7, 5.7]}}, "PBEsol": {"mean_conductivity_at_300_K_without_free_carriers_W_per_m_K": {"pure": 52.4, "1e17 per cm³": 52.4, "1e18 per cm³": 51.8, "1e19 per cm³": 46.9, "1e20 per cm³": 29.9, "1e21 per cm³": 14.7}, "defects_per_cm3_that_lower_it_by": {"a tenth": 9.4e+18, "half": 1.6e+20}, "with_1e20_defects_per_cm3": {"fall_at_300_K_percent": 43, "added_thermal_resistivity_at_300_K_m_K_per_kW": 14, "conductivity_at_300_K_with_part_of_the_scattering_W_per_m_K": {"the change of the bonds alone, as if the guest had no mass": 31.6}, "other_conductivities_W_per_m_K": {"at 200 K": {"pure": 97.6, "with_defects": 44.6}, "at 400 K": {"pure": 34.2, "with_defects": 22.5}, "at 600 K": {"pure": 18.5, "with_defects": 14.3}, "with boundaries that limit free paths to 20 nm, at 300 K": {"pure": 4.65, "with_defects": 3.43}, "with boundaries that limit free paths to 100 nm, at 300 K": {"pure": 12.4, "with_defects": 7.67}, "with boundaries that limit free paths to 1000 nm, at 300 K": {"pure": 30.6, "with_defects": 17.0}}, "below_which_half_of_the_heat_is_carried_by_relaxation_times_at_300_K": {"frequency_THz": {"pure": 1.4}, "free_path_nm": {"pure": 630}}, "mean_scattering_rates_of_phonons_at_300_K_per_ns": {"0.5 THz": {"by_the_defects": 0.026, "by_their_bonds_alone": 0.023, "in_the_pure_crystal": 1.5}, "1 THz": {"by_the_defects": 0.85, "by_their_bonds_alone": 0.73, "in_the_pure_crystal": 4.5}, "1.5 THz": {"by_the_defects": 14, "by_their_bonds_alone": 12, "in_the_pure_crystal": 9.6}, "2 THz": {"by_the_defects": 64, "by_their_bonds_alone": 63, "in_the_pure_crystal": 27}}}, "lowest_resonance": {"frequency_THz": 2.2}, "the_guest's_neighbours": [{"to": "4 P", "distance_Å": 2.62, "stretching_constant_eV_per_Å2": 2.9}, {"to": "6 In", "distance_Å": 3.06, "stretching_constant_eV_per_Å2": 1.4}], "principal_stiffnesses_against_moving_that_atom_alone_eV_per_Å2": {"Na": [5.4, 5.4, 5.4]}}}, "agreement": "At 300 K, 1e20 of these defects per cm³ lower the mean conductivity by 45% in r²SCAN, 46% in HSE06 and 43% in PBEsol. So the methods agree closely on the added resistivity, whose largest value is 1.19 times the smallest. The lowest resonance is at 2.4 THz in r²SCAN, 2.5 THz in HSE06 and 2.2 THz in PBEsol.", "structure": {"host": {"cell_in_Å": {"r²SCAN": {"a": 5.947}, "HSE06": {"a": 5.922}, "PBEsol": {"a": 5.932}}, "sites_in_r²SCAN": [["In", "4a", 0.0, 0.0, 0.0], ["P", "4c", 0.25, 0.25, 0.25]], "starting_structure": "a measured one from the Crystallography Open Database"}, "the_guest's_place_in_r²SCAN_as_fractions_of_the_cell": [0.5, 0.0, 0.001], "nearby_atoms_in_r²SCAN_in_Å_from_the_guest_with_x_along_a_and_y_in_the_plane_of_a_and_b": [["Na", 0.0, 0.0, 0.0], ["P", 1.52, -1.52, 1.51], ["P", -1.52, 1.52, 1.51], ["P", -1.52, -1.51, -1.52], ["P", 1.52, 1.52, -1.52], ["In", -3.08, 0.0, 0.0], ["In", 0.0, 3.08, 0.0], ["In", 0.0, 0.0, 3.08], ["In", 0.0, -3.08, 0.0], ["In", 3.08, 0.0, 0.0], ["In", 0.0, 0.0, -3.08]]}, "notes": {"on all the methods": ["These values are for this defect alone, spread at random, with no clusters or precipitates. The higher concentrations may be far more than the crystal can dissolve.", "A charged defect comes with free carriers or with other defects that balance its charge, and their own scattering is left out, as is any heat that carriers conduct. For a shallow dopant, the free carriers can scatter more than the dopant does.", "The charge's pull on the ions is included only within the supercell. In 16 tests in r²SCAN, carrying it on to 11 Å by Coulomb's law typically raised the added resistivity by about 10% (from −4 to +21%), so it's probably a little low here, unless other charges screen that pull. The rates at the lowest frequencies typically rose by half, and at most nearly threefold, while some others fell. In 56 more tests it moved the lowest resonance by over 10% in about a tenth, and at most by a factor of two.", "Spin–orbit coupling is left out.", "In r²SCAN, the added resistivity at 1e20 per cm³ changes by 1.4% without the finest mesh of wavevectors, by relaxation times.", "The pure crystal's own force constants and scattering rates were calculated once beforehand, in 161 core-hours, which the runs below leave out.", "VASP prints its BRMIX warning once in a charged cell's first, rough run, since that starts from neutral atoms' density. That one is harmless."]}, "run_times": ["r²SCAN relaxation in VASP, 3 runs (65 to 217 atoms): 640 to 2,032 s each on 32 vCPUs (AMD EPYC, Intel Xeon).", "r²SCAN relaxation in VASP (65 atoms): 276 s on 16 vCPUs (AMD EPYC).", "r²SCAN force constants in VASP (65 atoms): 750 s on 16 vCPUs (AMD EPYC).", "the change in the force constants, and the supercell's stability, 4 runs: 1 to 2 s each on 4 vCPUs (AMD EPYC, Intel Xeon).", "r²SCAN force constants in VASP, 3 runs (217 atoms): 1,191 to 1,585 s each on 32 vCPUs (AMD EPYC, Intel Xeon).", "the T-matrix, and the Boltzmann equation in phono3py, 3 runs: 284 to 342 s each on 16 vCPUs (AMD EPYC, Intel Xeon).", "the scattering's phase shifts, for any resonances, 3 runs: 52 to 72 s each on 16 vCPUs (AMD EPYC, Intel Xeon).", "HSE06 relaxation in VASP, 3 runs (65 atoms): 275 to 1,544 s each on 16 vCPUs (AMD EPYC, Intel Xeon).", "HSE06 force constants in VASP (65 atoms): 3,396 s on 16 vCPUs (Intel Xeon).", "PBEsol relaxation in VASP (65 atoms): 89 s on 16 vCPUs (Intel Xeon).", "PBEsol force constants in VASP (65 atoms): 221 s on 16 vCPUs (Intel Xeon)."]}